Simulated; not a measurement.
{"formula": "Sr4V2O4(Se2O5)(SeO3)4", "space_group": "Fdd2", "property": "the band gap in LAK, TASK, mTASK or HLE17, semilocal stand-ins for a hybrid", "method": {"name": "a meta-GGA made for gaps, starting from the crystal as relaxed in r²SCAN", "program": "VASP 6.6.1", "settings": {"functional": "TASK"}, "run_in": "TASK", "in_general": "Each meta-GGA is self-consistent on the ground state's structure and magnetic order, without spin–orbit coupling. Against measured gaps, our mean signed errors for s–p semiconductors and for insulators over 4.5 eV were: TASK +0.1 and −0.5 eV, mTASK +0.4 and +0.5, LAK −0.2 and −2.4, HLE17 −0.3 and −1.7, and r²SCAN −0.6 and −2.5. All were low for oxides with empty d shells, and TASK averaged −0.7 in oxides and fluorides. VASP gives the levels, and our own scripts find the band edges. Any check in GPAW calls Libxc through a wrapper of our own for LAK and HLE17, and makes some of its PAW files afresh."}, "structure": {"cell": {"a": 12.15, "b": 25.342, "c": 12.896}, "sites": [["Sr", "16b", 0.1076, 0.2142, 0], ["Sr", "16b", 0.1209, 0.3775, 0.9769], ["V", "16b", 0.1072, 0.1303, 0.2554], ["Se", "16b", 0.0992, 0.0617, 0.9579], ["Se", "16b", 0.1082, 0.4497, 0.7235], ["Se", "16b", 0.1233, 0.0235, 0.507], ["O", "8a", 0, 0, 0.44], ["O", "16b", 0.0156, 0.4236, 0.5312], ["O", "16b", 0.0339, 0.4056, 0.7978], ["O", "16b", 0.0388, 0.2131, 0.5551], ["O", "16b", 0.0474, 0.0524, 0.8367], ["O", "16b", 0.0585, 0.165, 0.1596], ["O", "16b", 0.0696, 0.0504, 0.6146], ["O", "16b", 0.0703, 0.1546, 0.3978], ["O", "16b", 0.0768, 0.2166, 0.802], ["O", "16b", 0.0808, 0.3279, 0.46], ["O", "16b", 0.0871, 0.3706, 0.1891]], "relaxed_in": "r²SCAN", "starting_structure": "a measured one from the Crystallography Open Database"}, "values": {"band_gap_in_TASK_in_eV": 3.31, "excess_of_the_least_direct_gap_over_the_band_gap_in_TASK_in_eV": 0}, "notes_on_the_results": {"notes": ["Band gap in TASK, by VASP, on the structure that r²SCAN gave: 3.31 eV, direct, at Γ.", "Band gap in r²SCAN itself, by our DFT code in the ground state: 3.00 eV, direct, at Γ."]}, "run_times": {"this_calculation": ["VASP, TASK ground state and band-edge search (66 atoms, 9 k-points): 2.3 h on 16 vCPUs (AMD EPYC)."]}}